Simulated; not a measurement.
{"series": "Selective deposition: Co(iPr-amd)₂ [bis(N,N'-diisopropylacetamidinato)cobalt], after BuSH [butanethiol], on two surfaces. The first is each member in turn, and the second is amorphous SiO₂ with 4.1 OH per nm²", "what_changes": "the first surface", "about": "These values are gathered from the members' own records, and the series may have further members that aren't given here. A pair of members is compared in the methods that have both. The methods disagree on it if two put it in opposite orders, each by more than any stated margin, and it's otherwise too close to tell if one is within that margin. Signs are counted likewise. A percentage is null where the mean size is within the margin. Agreement between methods doesn't show that they're right.", "quantities": [{"quantity": "the inhibitor's binding energy on the first clean surface less that on the second, in eV, which is negative where the first binds it more strongly", "methods_and_checks": ["Plane-wave PAW DFT, on periodic slabs. Learned potentials quenched any glass and proposed the poses and paths, and r²SCAN+rVV10 refined the lowest, so it gives the structures, bond lengths and charges. The other functionals' energies are single points on those structures, with hybrids only where the slab has a gap. A lower pose or path may exist, and only a few sorts of first reaction were searched. This method's transition states missed our check against measurements: r²SCAN+rVV10 put 18 of 19, mostly of small molecules on silicon and metals, lower against the gas than experiments do, and was off by 0.38 eV on average (76% of their mean size, or 3.7 decades in a rate at 250 °C), and rev-vdW-DF2 by 0.30 eV (59%). A second check judged r²SCAN+rVV10's mean errors by pass marks that we fixed beforehand. Its measurements are mostly of small molecules, and its desorptions mostly of weakly bound ones, near 200 K. The 55 free-energy barriers to desorption from metals were 22% off, mostly too high, which passes, but is no better than guessing one value for all (rev-vdW-DF2 was 30% off, mostly too low, and misses). Without Au and Ag r²SCAN+rVV10's error is 32%, which would miss. The 31 on bare oxides and graphite were 18% off, which passes (rev-vdW-DF2 was 29% off, and misses). The 20 prefactors of desorption were 1.5 decades off, mostly too high, which only just passes, but is no better than guessing one value for all. The 16 free-energy barriers to a first reaction on metals were 26% off, mostly too low, which misses (rev-vdW-DF2 was 26% off, mostly too low, and misses). The 14 free-energy barriers to a layer's decomposition on metals were 51% off, mostly too high, which misses, and is no better than guessing one value for all (rev-vdW-DF2 was 50% off, and misses). The worst was four times too high, in a perfect layer that left its fragments no free site, and 3 more layers gave no value. The 10 chances that a precursor reacts at a collision were 4.2 decades off, too high in 8, which misses, and is no better than guessing one value for all (rev-vdW-DF2 was 4.0 decades off, too high in 8, and misses). About half of those references are our estimates from the dose that saturates a face, whereas the calculation is for its best site. The 12 chances that H₂ or CH₄ reacts at a collision with a metal were 1.6 decades off, too high in 12, which passes (rev-vdW-DF2 was 1.0 decades off, too high in 10, and passes). The 43 full layers' densities were 27% off, which misses. On metals the outcome was right for 42 of 43 molecules that react on heating, and 18 of 27 that leave whole, which misses. Another 5 of its slowest cases hadn't ended. No rate was checked for a precursor of Mo, Ru or Hf, on a native oxide, or for any precursor on a layer. These are calculated steps on ideal slabs, and no forecast of whether or where a film grows, even where the methods agree. A rule that we built on such steps called 22 of 50 published cases of selective deposition rightly (44%), where always saying “no selectivity” gets 25."], "members": [{"member": "bare Cu(111)", "r²SCAN+rVV10": -0.2, "rev-vdW-DF2": -0.01, "optB88-vdW": 0.15}, {"member": "bare TiN(100)", "r²SCAN+rVV10": -0.12, "rev-vdW-DF2": -0.03, "optB88-vdW": 0.07}], "agreement": {"margin": 0.05, "all methods": {"on_each_member's_sign": {"agree": 0, "disagree": 2}, "on_each_pair's_order": {"agree": 0, "disagree": 1}}, "rev-vdW-DF2 against r²SCAN+rVV10": {"on_each_member's_sign": {"agree": 0, "disagree": 0, "too_close_to_tell": 2}, "on_each_pair's_order": {"agree": 0, "disagree": 0, "too_close_to_tell": 1}, "mean_difference": 0.14, "mean_absolute_difference_as_percent_of_the_mean_size": 87.5, "mean_absolute_difference_in_changes_between_members_as_percent_of_their_mean_size": 125.0}, "optB88-vdW against r²SCAN+rVV10": {"on_each_member's_sign": {"agree": 0, "disagree": 2}, "on_each_pair's_order": {"agree": 0, "disagree": 1}, "mean_difference": 0.27, "mean_absolute_difference_as_percent_of_the_mean_size": 168.8, "mean_absolute_difference_in_changes_between_members_as_percent_of_their_mean_size": 200.0}}}]}